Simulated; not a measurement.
{"property": "adsorption energy", "adsorbate": "iPrOH", "adsorbate_name": "isopropanol", "adsorbate_formula": "C3H8O", "surface": "bare monoclinic HfO₂(-111)", "series": ["Adsorption of water and the alcohols, ROH, on bare monoclinic HfO₂(-111), changing the group R", "Adsorption of iPrOH on bare oxides, changing the oxide", "Adsorption of iPrOH on monoclinic HfO₂(-111), changing how the surface is ended"], "definition": "The energy of the slab with one adsorbate, less those of the relaxed clean slab and the free adsorbate, so that a negative one means binding. It has no zero-point, thermal or spin–orbit term.", "method": "Plane-wave PAW DFT, with a dipole correction and Gaussian smearing of 0.01 eV, extrapolated to none. r²SCAN+rVV10 relaxed the slabs at a cutoff of 570 eV with the Γ point. rev-vdW-DF2, RPBE-D3, HSE06-D3 and ωB97M-V are self-consistent single points on those structures, at 510 eV (570 for ωB97M-V). D3 is the dftd3 library's, with zero damping for RPBE and Becke–Johnson damping for HSE06. The free adsorbate is in a box, at Γ, relaxed from a conformer that the learned potential OrbMol chose. The DFT code's cutoffs are the middle of a smooth edge, and its single points have its search for lower electronic states. The slab's runs have no spin, and that with the adsorbate was tested for a magnetic state.", "slab": "The slab was cut from the bulk crystal, with 3 trilayers, of which the lowest is held. Its back is bare and relaxed. Its cell has 72 O and 36 Hf, and one adsorbate on one side, which is 0.76 per nm².", "search": "The learned potential PET-MAD with D3 and another learned potential proposed poses from 240 starts and 48 further moves. DFT took a few steps in 10 trials, and went on to relax 4. The search was for the whole molecule, and didn't look for its reactions, whose products may lie much lower. Starts were put in contact, so a barrier may lie between the gas and a structure here.", "known_errors": "Against 25 measured energies of small molecules on bare MgO, TiO₂ and ZnO, r²SCAN+rVV10 passed our check. It missed them by 0.12 eV on average (20% of their mean), always binding too strongly, and changes between like cases by 0.08 eV (23%). The other methods' errors in the energies were 9% in rev-vdW-DF2, 17% in RPBE-D3, 24% in HSE06-D3 and 19% in ωB97M-V. In 76 adsorptions of molecules on silicon and, less often, its oxide and nitride, mostly weak ones, the mean differences from our values corrected to CCSD(T) were 8% (0.05 eV) for r²SCAN+rVV10, 10% for rev-vdW-DF2, 12% for ωB97M-V, 15% for RPBE-D3 and 17% for HSE06-D3. In 70 random cases, two searches that were at least as thorough as this one differed by over 0.05 eV in five (by up to 1.2 eV, or about 50%), and in a sixth only one of them found a minimum with the molecule whole. So a lower structure is missed in a few per cent or more. In 25 cases, 1.3 to 2 times the area moved the energy by 0.02 eV on average (1%), and 0.19 at most. In 27 cases on nine crystalline faces, a slab half as thick again moved it by 0.01 eV on average (1%) and 0.08 at most, but on rutile TiO₂(110) the thickness moved it by up to 0.3 eV (12%).", "adsorption_energy_eV": {"r²SCAN+rVV10": -1.67, "rev-vdW-DF2": -1.47, "RPBE-D3": -1.32, "HSE06-D3": -1.65, "ωB97M-V": -1.68}, "agreement": "The 5 functionals agree on the sign. They span 0.36 eV, or 22% of r²SCAN+rVV10's value.", "log10_of_the_desorption_rate_per_s": {"about": "Only an estimate, which takes the binding energy for the barrier. Its prefactor of 1e16 per second is assumed, and could be off by two or three powers of ten. Each 0.1 eV of error in the energy is about another, and r²SCAN+rVV10 mostly binds too strongly, so the true rate is probably higher, and may lie outside the range. A reaction may come first.", "150 °C": {"r²SCAN+rVV10": -4, "range_over_the_functionals": [-4, 0]}, "300 °C": {"r²SCAN+rVV10": 1, "range_over_the_functionals": [1, 4]}}, "in_r²SCAN+rVV10": {"geometry": {"about": "A bond here is a distance within 0.4 Å of the sum of two covalent radii, or 0.3 Å with H.", "binding": "Its O is bonded to 1 Hf of the surface. It donates 1 hydrogen bond.", "bonds_to_the_surface": {"adsorbate O (which had bonds to 1 C and 1 H) to surface Hf (which had bonds to 6 O)": {"ang": [2.21], "bond_index_ICOBI": [0.42]}}, "hydrogen_bonds_ang": [{"adsorbate O–H···O": 1.5}], "height_of_its_lowest_O_over_the_outermost_O_ang": 0.68, "its_most_changed_bonds_free_and_adsorbed_ang": {"O–H": [[0.961, 1.045]], "C–O": [[1.432, 1.445]]}, "angles_free_and_adsorbed_deg": {"at its bonded O": [[108.0], [112.3]]}, "largest_move_in_the_slab_but_for_H_ang": {"O": 0.39}, "shortest_distance_to_its_periodic_images_ang": 8.88}, "parts_of_the_energy_eV": {"straining_the_slab": 0.48, "straining_the_adsorbate": 0.2, "joining_the_two_in_those_shapes": -2.35}, "rVV10's_term_within_the_whole_eV": -0.35, "bader_charges_e": {"net_on_the_adsorbate's_atoms": 0.0, "at_its_closest_bonds_before_and_after": {"adsorbate O (which had bonds to 1 C and 1 H)": [-1.11, -1.23], "surface Hf (which had bonds to 6 O)": [2.69, 2.72]}}, "dipole_of_the_free_adsorbate_debye": 1.6, "shift_of_the_vacuum_level_on_adsorption_eV": -0.53, "structure": {"about": "In Å, from the slab's nearest atom, with z along the outward normal.", "cell_ang": [[11.87, 0.0, 0.0], [-4.945, 11.033, 0.0], [0.0, 0.0, 30.0]], "adsorbate": ["C 1.31 1.29 2.93", "C 2.01 2.11 1.87", "C 2.23 3.55 2.29", "O 1.20 2.13 0.68", "H 0.34 1.75 3.19", "H 1.13 0.28 2.58", "H 1.92 1.25 3.84", "H 2.98 1.66 1.63", "H 2.71 4.13 1.49", "H 1.28 4.04 2.51", "H 2.87 3.60 3.17", "H 0.72 1.21 0.52"], "nearest_atoms_of_the_slab": ["O 0.00 0.00 0.00", "Hf 1.60 2.90 -1.35", "O -0.41 2.34 -1.33", "O 3.61 2.50 -0.66", "Hf -1.62 0.72 -0.98", "O 2.03 0.92 -1.95", "Hf 1.04 -0.99 -1.47", "O 3.54 6.29 -0.46", "Hf 4.69 4.39 -0.94", "O 0.47 4.68 -1.04", "Hf 4.09 0.47 -1.19", "O 2.88 -1.06 -0.45", "O -0.70 -0.21 -2.48", "O 2.79 4.48 -2.13", "Hf 1.67 6.36 -1.43", "O -2.72 2.60 -0.44", "O 6.22 3.55 -0.01", "Hf -1.53 4.12 -1.22"]}}, "orbital_levels_from_the_vacuum_eV": {"about": "A thin slab's edges differ from a thick crystal's, and may be those of either face. An empty level within 1.2 eV of the vacuum is left out.", "r²SCAN+rVV10": {"clean_slab_over_the_whole_zone": {"highest_filled": -6.84, "lowest_empty": -2.36}, "free_adsorbate": {"highest_filled": -6.49}, "clean_slab_on_the_mesh": {"highest_filled": -6.86, "lowest_empty": -2.3}, "with_the_adsorbate_on_the_mesh": {"highest_filled": -6.33, "lowest_empty": -1.78, "shares_of_those_on_the_adsorbate": [0.0, 0.01]}}, "HSE06": {"clean_slab_over_the_whole_zone": {"highest_filled": -7.52, "lowest_empty": -1.91}, "free_adsorbate": {"highest_filled": -7.42}, "with_the_adsorbate_on_the_mesh": {"highest_filled": -7.02, "lowest_empty": -1.36, "shares_of_those_on_the_adsorbate": [0.0, 0.05]}}}, "runs_below": "They are those on the slab with its adsorbate, and any that ran out of memory. The references' had like inputs, and are left out with their warnings. The first steps were stopped after six on purpose, which the DFT code can call a failure.", "run_times": ["relaxations with a learned potential, and not DFT (120 atoms): 15 s on one shared H100.", "search for poses with the learned potential PET-MAD-S 1.6.0 and D3 (120 atoms): 1,307 s on 16 vCPUs (AMD EPYC).", "r²SCAN+rVV10 first steps from several poses in the DFT code, 3 runs (120 atoms): 314 to 724 s each on 8 vCPUs (AMD EPYC).", "r²SCAN+rVV10 relaxation, 4 runs (120 atoms): 232 to 593 s each on 8 vCPUs (AMD EPYC).", "run in the DFT code that needed more memory, 2 runs: 314 s each on 8 vCPUs (AMD EPYC).", "r²SCAN+rVV10 single point, 2 runs (120 atoms): 211 to 298 s each on 16 vCPUs (AMD EPYC).", "rev-vdW-DF2 and RPBE single points (120 atoms): 84 s on 8 vCPUs (AMD EPYC).", "HSE06 single point (120 atoms): 20 s on one H200.", "ωB97M-V single point (120 atoms): 42 s on one H200."]}